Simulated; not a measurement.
{"formula": "BaBi(BF4)F6", "space_group": "Pnma", "property": "band gap", "method": {"name": "HSE06, without phonons or spin–orbit coupling, but for the values that name the coupling", "program": "dft"}, "notes": ["The change that spin–orbit coupling makes to the gap is from HSE06 made self-consistent with it."], "structure": {"cell": {"a": 10.812, "b": 6.785, "c": 11.75}, "sites": [["Ba", "4c", 0.2198, 0.25, 0.0932], ["Bi", "4c", 0.4992, 0.25, 0.7889], ["B", "4c", 0.3446, 0.25, 0.4199], ["F", "4c", 0.104, 0.25, 0.8504], ["F", "4c", 0.3011, 0.25, 0.308], ["F", "4c", 0.3964, 0.25, 0.9311], ["F", "4c", 0.4745, 0.25, 0.4193], ["F", "8d", 0.1036, 0.0379, 0.6416], ["F", "8d", 0.1122, 0.5429, 0.2231], ["F", "8d", 0.1979, 0.5821, 0.9765]], "relaxed_in": "r²SCAN", "starting_structure": "a guess, made by putting other elements into another crystal's structure, and relaxing or resizing it with learned potentials"}, "values": {"band_gap_eV": 4.91, "gap_type": "direct", "valence_top_at": "Γ", "conduction_bottom_at": "Γ", "least_direct_gap_eV": 4.91, "band_gap_with_spin_orbit_eV": 4.95, "least_direct_gap_with_spin_orbit_eV": 4.95}, "ground_state": {"method": "r²SCAN", "program": "dft", "energy_above_hull_meV_per_atom": 0, "band_gap_eV": 3.45, "band_gap_with_spin_orbit_eV": 3.48, "magnetic_order": "none"}, "notes_on_the_results": {"on_the_method": {"known_error": "In our tests on ten ionic halides to which it gave 4 to 6 eV, HSE06 was 1.1 to 2.6 eV narrower than the measured band gap."}}, "run_times": {"this_property": ["HSE06 single point with band energies (52 atoms, 12 k-points, bands at 6 k-points): 63 s on 32 vCPUs (Intel Xeon).", "HSE06 single point (52 atoms, 8 k-points): 39 s on 32 vCPUs (Intel Xeon).", "HSE06+SOC single point (52 atoms, 8 k-points): 4.8 min on 32 vCPUs (Intel Xeon).", "Together these used 3.5 vCPU-hours."]}}